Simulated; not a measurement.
{"film": "Mo3Si", "face": "Mo₃Si(110)", "precursor": "Mo(PF3)6", "co_reactants": ["SiH3CH3"], "about": "A calculated cycle of thermal atomic layer deposition (ALD), in growth on one face of the film itself, so it says nothing of nucleation on another material. Its values are calculated, and use a measurement only where they say so. The precursor and the process may never have been tried, and volatility wasn't calculated. * marks an adsorbed species, (g) a gas and (s) a solid. Formulas show which atoms are joined, and no multiple bonds.", "caveat": "In rev-vdW-DF2's tests of this slab with Cl, CO and an adatom, a finer k-mesh than the energies' moved an energy of adsorption by up to 0.008 eV (0.5%), a wider cell (where the site was the same) by 0.005 eV (0.3%), and more held layers by 0.05 eV (3.1%), where the percentages are of those energies' mean size.", "series": ["Thermal ALD on Mo₃Si(110) with SiH3CH3, in which the metal's precursor changes", "Thermal ALD on Mo₃Si(110) from Mo(PF3)6, in which the co-reactant changes", "Thermal ALD from Mo(PF3)6 and SiH3CH3, in which the film or its face changes"], "conditions": "Mo(PF3)6 at 10 Pa for 2 s, then SiH3CH3 at 100 Pa for 10 s, each followed by 5 s in vacuum.", "method": {"slab": "The slab was cut from the crystal at rev-vdW-DF2's lattice (a = 4.891 Å), and is 6.7 Å thick, with its lowest 44% of atoms held and Si outermost. In rev-vdW-DF2 it had the lowest surface energy of 15 endings of 5 low-index faces that aren't polar, each in its smallest cell, at chemical potentials midway between those of the film's equilibria with its two neighbouring solids.", "dft": "Plane-wave PAW DFT in our DFT code. Each adsorbed fragment and each step was calculated alone on a slab about 11 to 14 Å wide. Learned potentials proposed poses and paths, and rev-vdW-DF2 gave the structures and the adsorbates' harmonic vibrations. r²SCAN+rVV10, optB88-vdW and RPBE are single points on those. optB88-vdW is close kin to rev-vdW-DF2, so their agreement shows little. RPBE has no dispersion, and can leave a molecule unbound on those structures, which acts as a false barrier to its landing, so its kinetics means little for bulky precursors.", "network": "The steps were listed by rule: the loss of each ligand, the scissions of small fragments, chosen transfers of H and of ligands, and the ways to volatile products. A step outside that list may be faster. A metal complex or silane that any of our cycles doses is taken only in the pose in which it lands, even where a step makes it on the face. Some have a form that is lower by 0.2 to about 2 eV, so such a step can be far too slow. No step here joins C* to C2*, which can matter. ", "rates": "Harmonic transition-state theory, on the adsorbates' own modes less a saddle's lowest, with those under 50 cm⁻¹ raised to that, and ideal gases with their full entropy. There's no tunnelling, and equivalent paths count once. Diffusion and a molecule's landing in its adsorbed state are assumed to have no barrier. An atom joins or leaves a solid, with no barrier, as a bare adatom. On a flat face a lone one usually lies well above the solid, so the last ligand may leave more easily at a real step or island. A metal atom can also do so with one of the face's O, as at a kink, and in a further run with one halogen. Either can give etching, which may or may not be real. Where DFT's layers of a compound film's own elements, or of Al or Zn, gather into islands, atoms also pass straight between those and the solids, which can speed etching as well as growth, though a step's values are a lone adatom's. Other atoms first have to leave theirs.", "simulation": "Our own mean-field rate equations, with 15 sites a nm² and nothing fitted to measurements, ran from the clean face for up to 100 cycles. Residues can go on building up for thousands, so even a growth that isn't marked as still changing may later fall, or stop. By-products never return, one with a metal, Si or B but no C or H leaves no faster than its vapour pressure in that functional allows (where it isn't also a reactant, and the calculated solids and 100 Pa of O2 can make it up; RPBE's is often many powers of ten above the others', and can give false etching), and the face keeps its structure. In a cycle, residues stay on top and block the face, and a solid that their chemical potentials favour is only noted. The precursor was also run by itself, on the steps that all its cycles on this face share, and once more with its metal's carbides, nitrides, oxides and phosphides free to grow and one atomic layer of the film within reach. Any carbon of its own can also become graphite, with no barrier, in a third such run, and in no other. In those three its own O, and its N except on a nitride, are crowded as its other fragments are. No other solid has a surface of its own, so the model can miss the growth of an oxide that ends a real window. The cycles ended sooner only where they repeated exactly, or were very slow to integrate. Any others are marked as still changing if their deposit varied by over 5% plus 0.005 atoms a nm² in the last 30, unless they swing. A swing's mean can depend on the time steps. The metal and each calculated compound of the film's two elements can grow, with no barrier to nucleation or to mixing, though a bare metal atom reaches a compound only through its pure solid, and one atomic layer of the earlier film can react in each cycle, or in the whole of a reactant's run by itself. Many windows rest on that depth. Si or B that nothing takes up stays adsorbed, so its dose limits itself by assumption. Bare foreign adatoms that are under 1e-20 a site name no solid, unless the face also holds islands of them, or bare carbon chains.", "crowding": "A fragment's binding weakens as in DFT's layers of it, or of one with the same two or more atoms other than H, and steeply beyond the densest, which a small cell can make too sharp for a large ligand. Any other, and NH3, is raised by the layer's spreading pressure times its van der Waals footprint, and if it's volatile by at most its binding. Any attraction in DFT's layers is left out, unless single atoms gather into islands. A gas with a calculated vapour pressure counts as volatile above 1e-4 Pa, a sharp switch that can itself start or stop the growth. Only this cycle's own layers lend their curves, so another cycle on this face may crowd the same fragment differently. A molecule that may lie on top of the layer takes almost no room, so one that evaporates slowly can pile up past a layer. A metal complex's saddle is raised as its reactants are, and any other by the mean of its two sides. There are no hydrogen bonds between unlike species, so NH3 and H2O are hindered too much. In 5678 of our rev-vdW-DF2 calculations of a fragment or a saddle in a layer of another, made after this rule was chosen, the mean rise was 0.52 eV, and 0.80 eV by this rule, whose mean error was 0.50 eV (77% of the rises' mean size). 40% of those layers were of O, CO, Cl or F, and 75% on pure metals. A full layer can jam, since a step's products need their whole size in it, which can give a false lack of growth. Growth can be very sensitive to those sizes: making one residue 7% smaller cut one cycle's a hundredfold, and giving fragments that differ only in H their own sizes, in place of one, moved some onsets by over 200 K, in several functionals alike. The model also assumes that H crowds only H, that bare metal atoms crowd only each other, that a co-reactant's own O, N, halogen, Si, B, Al or Zn species crowd only each other (but for O beside a halide or oxide precursor), and that all the rest crowd each other. In DFT's layers those groups do crowd each other. The assumption stands in for a real layer's defects and for reactions on top of it, so the groups' amounts can add up to more than a real face holds. One further run has a single group."}, "checks_against_measurements": ["This model missed our pass mark against published processes (70% of each outcome right, and temperatures within 50 K, better than guessing their median and 75% in order). So did an earlier version, whose cases guided its changes. It ran at its own doses, on flat faces, and is fitted to no case, but wasn't built blind to any. Growth counted, self-limited or not, at any temperature that the paper tried, unless one foreign solid stayed favoured. The figures are rev-vdW-DF2's. Its new cases are too few for a pass. Of 6 processes that grew the metal, it grew it in 3, but all of those are just old cases with one more dose. In 6 that grew an oxide or a nitride, it grew no metal, but nothing else either. For 7 precursors, its temperatures of decomposition were a mean 219 K from the published ones (42% of the absolute temperature; +162 K with its sign), or 120 K (23%; +40 K) if their carbon can become graphite, against 85 K for guessing their median. Many of the published ones are only upper bounds, and one is disputed. On the old cases, which are no test of the changes, it grew the metal in 19 of the 24 that did (RPBE in 4, and rev-vdW-DF2 in 2 if every adsorbate crowds every other), and wrongly in 3 of the 11 that didn't. It was off by 78 K (16%; +58 K) in 18 lowest reported temperatures of growth, against 47 K for guessing, and by 267 K (50%; +255 K) in 8 of decomposition, or 126 K (24%; +37 K) with graphite, against 86 K. Temperatures outside 50 to 650 °C count as those ends, and without graphite 9 of the 15 precursors didn't decompose below 650 °C. Most of the processes that grew the metal burn the ligands of Ru, Rh or Ir, and none confirms the model's growth from a chloride, or of a silicide or an aluminide.", "Against the tabulated enthalpies of 26 whole reactions of 12 precursors (halides, carbonyls and RuO₄), for each molecule of precursor, the mean absolute error was 1.57 eV (47% of the mean size) in rev-vdW-DF2, 1.59 (47%) in r²SCAN+rVV10, 1.94 (57%) in optB88-vdW and 1.76 (52%) in RPBE. Every one was too far uphill in every method, so the methods' spread doesn't show this error. VASP repeated three of them in all but RPBE, and was a further 0.05 to 0.36 eV uphill (2% to 13% of the error). In rev-vdW-DF2, 93 differences between them of over 0.3 eV (5.1 on average) were 15% off, and 95% had the right sign. So rev-vdW-DF2 missed our pass mark (0.5 eV and 15%). For 3 that burn two precursors' ligands, the mean absolute error was 5.53 eV (8.9% of the mean size) in rev-vdW-DF2, 4.46 (7.1%) in r²SCAN+rVV10, 5.67 (9.1%) in optB88-vdW and 4.88 (7.8%) in RPBE. So rev-vdW-DF2 missed our pass mark (the same).", "Against 15 barriers of small molecules on Ru, Rh, Ir and NiAl, derived from measurements (three are those of functionals that match molecular beams, one of them RPBE), the mean absolute error was 0.41 eV (46% of the mean size) in rev-vdW-DF2, 0.50 (55%) in r²SCAN+rVV10, 0.35 (39%) in optB88-vdW and 0.16 (18%) in RPBE. On average rev-vdW-DF2 put the 7 from the gas 0.56 eV (77%) too low, the 5 splittings on the surface 0.29 eV (31%) too low and the 3 recombinations 0.28 eV (22%) too high. In rev-vdW-DF2, 29 differences between them of over 0.2 eV (0.87 on average) were 58% off, and 86% had the right sign. So rev-vdW-DF2 missed our pass mark (0.2 eV and 25%, with differences under 50% off and 85% right in sign). RPBE met it. Trends between faces are barely tested. No measured case had a halogen, a precursor or a large ligand, or was on Mo or a silicide.", "Against 9 binding energies of H, O and small molecules on Ru, Rh and Ir, derived from measurements, the mean absolute error was 0.33 eV (29% of the mean size) in rev-vdW-DF2, 0.49 (43%) in r²SCAN+rVV10, 0.33 (29%) in optB88-vdW and 0.29 (25%) in RPBE. In rev-vdW-DF2, all of them were too strong. RPBE's error is mostly that of NH₃ and two alkanes, which it binds too weakly or not at all. In rev-vdW-DF2, 7 differences between them of over 0.2 eV (0.61 on average) were 25% off, and 100% had the right sign. So rev-vdW-DF2 missed our pass mark (0.2 eV and 25%, with differences under 50% off and 85% right in sign). Trends between faces are barely tested. No measured case had a halogen, a precursor or a large ligand, or was on Mo or a compound."], "this_network": {"fragments": 57, "steps": {"with a saddle": 73, "with no saddle on their lowest proposed path": 3, "dropped, since a fragment of theirs falls apart by itself": 1}, "layers": 14}, "how_steps_are_given": "Each functional's list is the reaction energy and the barrier (electronic, in eV), and log10 of the rate constant per second at 200, 300 and 400 °C. All are for the bare face, and count from reactants that lie apart, so crowding changes them. A rate is the constant times each reactant's coverage, and a landing's is for one site at its dose's pressure. The bonds and the prefactor are rev-vdW-DF2's, and the prefactor goes with the electronic barrier at 300 °C. The lists of fastest steps rank only scissions, chosen transfers and desorption, and not additions or most other reverse steps, which may be faster.", "cycle": {"simulation": "rev-vdW-DF2's at 400 °C", "outcome": "no growth of Mo3Si, with solid SiC favoured", "route": "A closed route for one unit of film, which doesn't run at any useful rate. It's pieced together from the commonest steps in any of that simulation's cycles, with a preference for taking up a co-reactant and for ordinary by-products.", "net": {"reaction": "3 Mo(PF3)6(g) + SiH3CH3(g) → Mo3Si(s) + 18 PF3(g) + 1/2 C2H4(g) + 2 H2(g)", "electronic energy, and free energy at 200, 300 and 400 °C with each gas at 1 bar, in eV": {"rev-vdW-DF2": [8.66, -5.58, -8.24, -10.87], "r²SCAN+rVV10": [12.61, -1.62, -4.29, -6.91], "optB88-vdW": [9.19, -5.05, -7.71, -10.33], "RPBE": [5.18, -9.05, -11.72, -14.34]}, "agreement": "The functionals agree on the sign at 300 °C, where they differ by up to 7.43 eV, or 93% of its mean size.", "by_other_methods": {"about": "Enthalpy at 298 K, partly from measurement. The gases and the solid's free atoms are in each method, in Gaussians, with rev-vdW-DF2's vibrations. The atoms condense by their elements' measured enthalpies of sublimation (CRC Handbook, 2000), and a compound forms from its elements in rev-vdW-DF2. It has no spin–orbit coupling, whose lowering of a heavy atom would put deposition further downhill. No rate or simulation uses it. Against the tabulated enthalpies of 12 reductions of gaseous halides and oxides by H₂, the mean absolute error was 0.46 eV (20% of the mean size) in ωB97M-V, 0.55 (23%) in ωB97M(2) and 0.35 (15%) in CCSD(T). So ωB97M-V missed our pass mark (0.5 eV and 15%). On the 26 reactions by which the slabs' methods were checked, the mean absolute error was 0.72 eV (21% of the mean size) in ωB97M-V, 0.85 (25%) in ωB97M(2) and 0.32 (9.4%) in CCSD(T). On the 3 that burn ligands, the mean absolute error was 1.68 eV (2.7% of the mean size) in ωB97M-V, 1.68 (2.7%) in ωB97M(2) and 0.32 (2.1%) in CCSD(T) (on the 1 that gave a value). No scored case had Rh or Ir.", "enthalpy_at_25_°C_eV": {"ωB97M-V": 6.18, "ωB97M(2)": 8.51}}}, "doses": [{"dose": "Mo(PF3)6", "sum": "3 Mo(PF3)6(g) + Si* → Mo3Si(s) + 18 PF3(g)", "steps": [{"step": "Mo(PF3)6(g) → Mo(PF3)6*", "times": "3", "rev-vdW-DF2": [-0.48, 0.0, 3.2, 2.6, 2.2], "r²SCAN+rVV10": [-0.65, 0.0, 3.5, 3.5, 3.4], "optB88-vdW": [-0.7, 0.0, 3.5, 3.5, 3.4], "RPBE": [0.36, 0.36, -5.8, -4.8, -4.2]}, {"step": "Mo(PF3)6* → Mo(PF3)5* + PF3*", "times": "3", "rev-vdW-DF2": [-1.04, 1.34, -0.6, 1.9, 3.6], "r²SCAN+rVV10": [-1.19, 1.45, -1.7, 0.9, 2.8], "optB88-vdW": [-0.98, 1.25, 0.4, 2.7, 4.3], "RPBE": [0.46, 1.54, -2.7, 0.1, 2.1], "bonds_at_the_saddle": "Mo–P 3.81 Å", "log10_prefactor": 13.6}, {"step": "Mo(PF3)5* → Mo(PF3)4* + PF3*", "times": "3", "rev-vdW-DF2": [-1.78, 0.01, 12.2, 12.3, 12.3], "r²SCAN+rVV10": [-1.74, 0.0, 12.4, 12.4, 12.4], "optB88-vdW": [-1.62, 0.01, 12.2, 12.2, 12.2], "RPBE": [-1.93, 0.0, 12.4, 12.4, 12.4], "bonds_at_the_saddle": "Mo–F 2.74 Å", "log10_prefactor": 12.3}, {"step": "Mo(PF3)4* → Mo(PF3)3* + PF3*", "times": "3", "rev-vdW-DF2": [-1.24, 0.91, 5.1, 6.8, 8.0], "r²SCAN+rVV10": [-1.21, 1.13, 2.8, 4.8, 6.3], "optB88-vdW": [-1.15, 0.83, 5.9, 7.4, 8.5], "RPBE": [-1.11, 0.76, 6.7, 8.1, 9.1], "bonds_at_the_saddle": "Mo–P 3.40 Å", "log10_prefactor": 14.8}, {"step": "Mo(PF3)3* → Mo(PF3)2* + PF3*", "times": "3", "rev-vdW-DF2": [0.13, 1.26, 0.7, 3.0, 4.7], "r²SCAN+rVV10": [0.24, 1.48, -1.6, 1.1, 3.1], "optB88-vdW": [0.15, 1.21, 1.2, 3.5, 5.0], "RPBE": [-0.1, 1.14, 2.0, 4.1, 5.6], "bonds_at_the_saddle": "Mo–P 3.37 Å", "log10_prefactor": 14.1}, {"step": "Mo(PF3)2* → Mo(PF3)* + PF3*", "times": "3", "rev-vdW-DF2": [0.06, 1.13, 2.0, 4.1, 5.6], "r²SCAN+rVV10": [0.17, 1.36, -0.4, 2.1, 3.9], "optB88-vdW": [0.07, 1.08, 2.6, 4.6, 6.0], "RPBE": [-0.04, 1.08, 2.6, 4.6, 6.0], "bonds_at_the_saddle": "Mo–P 3.21 Å", "log10_prefactor": 14.1}, {"step": "Mo(PF3)* → Mo* + PF3*", "times": "3", "note": "Its lowest proposed path had no saddle. Any further barrier is the height of a pose on that path over the lowest one.", "rev-vdW-DF2": [-0.04, 1.15, 2.4, 4.6, 6.1], "r²SCAN+rVV10": [-0.06, 1.32, 0.6, 3.1, 4.9], "optB88-vdW": [-0.01, 1.11, 2.8, 5.0, 6.5], "RPBE": [0.08, 1.02, 3.8, 5.8, 7.2], "log10_prefactor": 14.7}, {"step": "PF3* → PF3(g)", "times": "18", "rev-vdW-DF2": [1.44, 1.44, 2.2, 4.6, 6.3], "r²SCAN+rVV10": [1.68, 1.68, -0.4, 2.5, 4.5], "optB88-vdW": [1.43, 1.43, 2.2, 4.7, 6.4], "RPBE": [0.87, 0.87, 8.2, 9.7, 10.6], "log10_prefactor": 17.3}, {"step": "Mo* → Mo(s)", "times": "3", "reaction_energy_eV": {"rev-vdW-DF2": -1.19, "r²SCAN+rVV10": -1.27, "optB88-vdW": -1.19, "RPBE": -1.09}}, {"step": "3 Mo(s) + Si* → Mo3Si(s)", "reaction_energy_eV": {"rev-vdW-DF2": -0.87, "r²SCAN+rVV10": -1.03, "optB88-vdW": -0.8, "RPBE": -0.95}}]}, {"dose": "SiH3CH3", "sum": "SiH3CH3(g) → 1/2 C2H4(g) + 2 H2(g) + Si*", "steps": [{"step": "SiH3CH3(g) → SiH3CH3*", "rev-vdW-DF2": [-1.43, 0.0, 5.1, 5.0, 5.0], "r²SCAN+rVV10": [-1.54, 0.0, 5.1, 5.0, 5.0], "optB88-vdW": [-1.3, 0.0, 5.1, 5.0, 5.0], "RPBE": [-0.75, 0.0, 5.1, 5.0, 5.0]}, {"step": "SiH3CH3* → SiH2CH3* + H*", "rev-vdW-DF2": [0.02, 0.31, 10.1, 10.6, 10.9], "r²SCAN+rVV10": [-0.05, 0.26, 10.6, 11.0, 11.3], "optB88-vdW": [0.14, 0.38, 9.3, 10.0, 10.4], "RPBE": [0.09, 0.31, 10.0, 10.5, 10.9], "bonds_at_the_saddle": "Si–H 1.82 Å", "log10_prefactor": 13.3}, {"step": "SiH2CH3* → SiHCH3* + H*", "rev-vdW-DF2": [0.12, 0.12, 11.7, 12.0, 12.2], "r²SCAN+rVV10": [0.15, 0.15, 11.3, 11.7, 11.9], "optB88-vdW": [0.13, 0.13, 11.5, 11.8, 12.0], "RPBE": [0.15, 0.15, 11.3, 11.6, 11.9], "bonds_at_the_saddle": "Si–H 2.34 Å", "log10_prefactor": 13.0}, {"step": "SiHCH3* → SiCH3* + H*", "rev-vdW-DF2": [0.25, 0.25, 10.7, 11.3, 11.6], "r²SCAN+rVV10": [0.23, 0.23, 11.0, 11.5, 11.8], "optB88-vdW": [0.31, 0.31, 10.1, 10.8, 11.2], "RPBE": [0.3, 0.3, 10.2, 10.8, 11.3], "bonds_at_the_saddle": "Si–H 2.45 Å", "log10_prefactor": 13.5}, {"step": "SiCH3* → CH3* + Si*", "rev-vdW-DF2": [0.12, 1.04, 1.6, 3.5, 4.8], "r²SCAN+rVV10": [0.2, 1.16, 0.2, 2.4, 3.8], "optB88-vdW": [0.17, 1.1, 1.0, 3.0, 4.3], "RPBE": [0.26, 1.19, 0.0, 2.2, 3.7], "bonds_at_the_saddle": "C–Si 2.21 Å", "log10_prefactor": 12.6}, {"step": "CH3* → CH2* + H*", "rev-vdW-DF2": [0.63, 0.87, 3.8, 5.2, 6.2], "r²SCAN+rVV10": [0.65, 0.94, 3.1, 4.6, 5.7], "optB88-vdW": [0.71, 0.94, 3.0, 4.5, 5.6], "RPBE": [0.88, 1.08, 1.6, 3.4, 4.6], "bonds_at_the_saddle": "C–H 1.76 Å", "log10_prefactor": 12.8}, {"step": "CH2* → CH* + H*", "rev-vdW-DF2": [0.31, 0.49, 9.0, 9.8, 10.3], "r²SCAN+rVV10": [0.35, 0.58, 8.0, 8.9, 9.5], "optB88-vdW": [0.41, 0.54, 8.5, 9.3, 9.9], "RPBE": [0.45, 0.58, 8.1, 9.0, 9.6], "bonds_at_the_saddle": "C–H 1.82 Å", "log10_prefactor": 14.1}, {"step": "2 CH* → C2H2*", "times": "1/2", "rev-vdW-DF2": [-0.38, 0.58, 6.7, 7.8, 8.6], "r²SCAN+rVV10": [-0.45, 0.61, 6.4, 7.6, 8.4], "optB88-vdW": [-0.4, 0.62, 6.4, 7.6, 8.4], "RPBE": [-0.45, 0.59, 6.7, 7.8, 8.6], "bonds_at_the_saddle": "C–C 2.16 Å", "log10_prefactor": 13.0}, {"step": "C2H2* + H* → CH2CH*", "times": "1/2", "rev-vdW-DF2": [-0.33, 0.38, 9.4, 10.1, 10.6], "r²SCAN+rVV10": [-0.33, 0.44, 8.8, 9.6, 10.2], "optB88-vdW": [-0.43, 0.37, 9.5, 10.2, 10.6], "RPBE": [-0.45, 0.36, 9.6, 10.3, 10.7], "bonds_at_the_saddle": "C–H 1.72 Å", "log10_prefactor": 13.4}, {"step": "CH2CH* + H* → C2H4*", "times": "1/2", "rev-vdW-DF2": [-0.15, 0.51, 7.7, 8.6, 9.3], "r²SCAN+rVV10": [-0.14, 0.57, 7.1, 8.1, 8.8], "optB88-vdW": [-0.2, 0.53, 7.5, 8.4, 9.1], "RPBE": [-0.29, 0.48, 8.0, 8.8, 9.5], "bonds_at_the_saddle": "C–H 1.43 Å", "log10_prefactor": 13.1}, {"step": "C2H4* → C2H4(g)", "times": "1/2", "rev-vdW-DF2": [0.81, 0.81, 8.6, 9.9, 10.9], "r²SCAN+rVV10": [0.88, 0.88, 7.9, 9.4, 10.4], "optB88-vdW": [0.76, 0.76, 9.1, 10.4, 11.2], "RPBE": [0.15, 0.15, 13.0, 13.1, 13.1], "log10_prefactor": 17.1}, {"step": "2 H* → H2*", "times": "2", "rev-vdW-DF2": [-0.2, 0.04, 13.0, 13.1, 13.1], "r²SCAN+rVV10": [-0.16, 0.1, 13.0, 13.1, 13.1], "optB88-vdW": [-0.27, 0.0, 13.0, 13.1, 13.1], "RPBE": [-0.3, 0.0, 13.0, 13.1, 13.1], "bonds_at_the_saddle": "H–H 1.39 Å", "log10_prefactor": 13.4}, {"step": "H2* → H2(g)", "times": "2", "rev-vdW-DF2": [0.38, 0.38, 11.6, 12.2, 12.5], "r²SCAN+rVV10": [0.45, 0.45, 10.9, 11.5, 12.0], "optB88-vdW": [0.32, 0.32, 12.2, 12.6, 12.9], "RPBE": [0.16, 0.16, 13.0, 13.1, 13.1], "log10_prefactor": 15.5}]}]}, "competing_reactions": {"fastest_steps_of_each_reactant_and_ligand": {"Mo(PF3)6*": [{"step": "Mo(PF3)6* → Mo(PF3)6(g)", "rev-vdW-DF2": [0.48, 0.48, 13.0, 13.1, 13.1], "r²SCAN+rVV10": [0.65, 0.65, 11.5, 12.5, 13.1], "optB88-vdW": [0.7, 0.7, 11.0, 12.0, 12.8], "RPBE": [-0.36, 0.0, 13.0, 13.1, 13.1], "log10_prefactor": 17.3}, {"step": "Mo(PF3)6* → Mo(PF3)5* + PF3*", "values": "as above"}], "SiH3CH3*": [{"step": "SiH3CH3* → SiH2CH3* + H*", "values": "as above"}, {"step": "SiH3CH3* → SiH3* + CH3*", "rev-vdW-DF2": [0.18, 0.89, 3.2, 4.8, 5.9], "r²SCAN+rVV10": [0.16, 0.88, 3.3, 4.9, 6.0], "optB88-vdW": [0.22, 0.96, 2.4, 4.2, 5.4], "RPBE": [0.23, 0.99, 2.2, 3.9, 5.2], "bonds_at_the_saddle": "C–Si 2.26 Å", "log10_prefactor": 12.6}, {"step": "SiH3CH3* → SiH3CH3(g)", "rev-vdW-DF2": [1.43, 1.43, 2.0, 4.6, 6.3], "r²SCAN+rVV10": [1.54, 1.54, 0.7, 3.5, 5.4], "optB88-vdW": [1.3, 1.3, 3.4, 5.7, 7.3], "RPBE": [0.75, 0.75, 9.2, 10.5, 11.4], "log10_prefactor": 17.1}], "PF3*": [{"step": "PF3* → PF2* + F*", "rev-vdW-DF2": [-0.15, 0.84, 3.9, 5.4, 6.5], "r²SCAN+rVV10": [-0.01, 0.97, 2.5, 4.3, 5.5], "optB88-vdW": [-0.16, 0.86, 3.6, 5.2, 6.3], "RPBE": [-0.2, 0.91, 3.1, 4.8, 6.0], "bonds_at_the_saddle": "P–F 2.01 Å", "log10_prefactor": 12.8}, {"step": "PF3* → PF3(g)", "values": "as above"}]}, "the_precursor_alone": {"about": "One dose and purge of the precursor on the clean face at 400 °C, in rev-vdW-DF2's simulation.", "gases_given_off_less_taken_up_per_nm2": {}, "left_on_each_nm2": {}}, "by_thermodynamics": {"about": "Each reactant's most favourable overall reaction by itself or with the film, whatever its rate, among the calculated solids and this network's gases, by rev-vdW-DF2's free energy at 300 °C.", "Mo(PF3)6": {"reaction": "9/2 Mo3Si(s) + Mo(PF3)6(g) → 17/4 Mo3P(s) + 7/4 MoP(s) + 9/2 SiF4(g)", "electronic energy, and free energy at 200, 300 and 400 °C with each gas at 1 bar, in eV": {"rev-vdW-DF2": [-14.88, -17.57, -18.08, -18.58], "r²SCAN+rVV10": [-14.8, -17.5, -18.01, -18.51], "optB88-vdW": [-15.12, -17.81, -18.32, -18.82], "RPBE": [-14.39, -17.09, -17.6, -18.1]}, "agreement": "The functionals agree on the sign at 300 °C, where they differ by up to 0.72 eV, or 4% of its mean size."}, "SiH3CH3": {"reaction": "11/4 Mo3Si(s) + SiH3CH3(g) → 5/4 Mo5Si3(s) + Mo2C(s) + 3 H2(g)", "electronic energy, and free energy at 200, 300 and 400 °C with each gas at 1 bar, in eV": {"rev-vdW-DF2": [-0.38, -1.69, -1.89, -2.1], "r²SCAN+rVV10": [-0.08, -1.39, -1.59, -1.8], "optB88-vdW": [-0.2, -1.51, -1.71, -1.92], "RPBE": [0.13, -1.18, -1.38, -1.59]}, "agreement": "The functionals agree on the sign at 300 °C, where they differ by up to 0.51 eV, or 31% of its mean size."}}, "decomposition_in_the_gas": {"method": "Single points in Gaussian bases in our DFT code, on PBE0-D3(BJ) structures, for the single steps that a search with the learned potential OrbMol-v2 found likeliest. Saddles have transition-state theory's rates, and bonds that break without one a ceiling, from rejoining at every collision. The rates are for 10 Pa of the vapour in 100 Pa of N2, and are forward ones alone, so less is lost where the products rejoin. Surfaces, chains and routes of several steps aren't counted, and can be far faster. Against 5 measured rates of silanes' and aluminium alkyls' eliminations at high pressure, the rates were off by a mean factor of 18.1 in ωB97M-V, 19.8 in PBE0-D3(BJ) and 86.0 in r²SCAN-D4. As free-energy barriers, in ωB97M-V, 8 differences between them of over 0.2 eV (0.68 on average) were 29% off, and 100% had the right sign. So ωB97M-V missed our pass mark (tenfold, with differences under 50% off and 85% right in sign). No transition metal's rate was checked, nor the slowing at low pressure. These rates aren't in the simulation.", "Mo(PF3)6": {"fastest_at_400_°C": "Mo(PF3)6 → Mo(PF3)5 + PF3", "log10 of a ceiling on the calculated channels' forward rate per second at 200, 300 and 400 °C": {"ωB97M-V": [0.9, 4.5, 6.5], "PBE0-D3(BJ)": [0.1, 3.7, 6.2], "r²SCAN-D4": [0.7, 4.3, 6.5], "ωB97M(2)": [-0.1, 3.6, 6.1]}}, "SiH3CH3": {"fastest_at_400_°C": "SiH3CH3 → SiHCH3 + H2", "doubts": ["This molecule is one of the check's. At 915 °C and high pressure, ωB97M-V's rate for single molecules is 1.8 times too slow."], "log10 of the calculated channels' forward rate per second at 200, 300 and 400 °C": {"ωB97M-V": [-14.1, -9.2, -5.7], "PBE0-D3(BJ)": [-12.9, -8.2, -4.9], "r²SCAN-D4": [-12.6, -7.9, -4.7], "ωB97M(2)": [-15.1, -10.0, -6.4], "CCSD(T)": [-14.6, -9.5, -6.0]}}}}, "simulated_growth": {"about": "Simulated every 25 °C. Growth is the metal's atoms a nm² in the last cycle, and counts from 0.15. It's unlimited, as in chemical vapour deposition, if it's over 30 or if a dose of the precursor by itself still deposits over a quarter as much after 200 to 1,900 s of it, on the shared steps, which lack any traps or routes that this cycle's add. That deposit may then still be changing, by tenfold or more. What one reactant deposits otherwise is named at about that share, and etching is a net loss of the metal. Such rates assume an endless supply of gas. Self-limited growth needn't be saturated, since the cycle may clear the residues that stop a reactant by itself. A window is where growth is self-limited, the metal's share of the deposit is within 9 at.% of the film's, the precursor doesn't go on depositing with its residues, and no foreign solid is named. One is named only if it's favoured at the end of every dose (in unlimited growth, of the precursor's), among the elements and the incomplete set of compounds, nearly all binary, that were calculated. The face also has to hold over one atom a nm² of each of its foreign elements, even if only in whole ligands, so a solid may be favoured within a window too. Of several, the one that gains most for each of its atoms is named, though another may be more stable. All four functionals put every checked deposition from a halide, a carbonyl or RuO4 too far uphill, by about half of its enthalpy's mean size, so a lack of growth, or etching, may be false even where they agree.", "rev-vdW-DF2": {"outcomes": {"50 to 175 °C": "no growth of Mo3Si, with solid C favoured", "200 to 650 °C": "no growth of Mo3Si, with solid SiC favoured"}, "°C": [100, 150, 200, 250, 300, 350, 400], "Mo in a cycle": [0, 0, 0, 0, 0, 0, 0], "Si in a cycle": [0, 0, 0, 0, 0, 0, 0], "Mo from the precursor alone": [0, 0, 0, 0, 0, 0, 0], "still_changing_in_the_last_cycle": "125 °C", "at_400_°C_where_the_cycles_give_no_growth": {"left_on_each_nm2": {"Si*": 18, "C2*": 7.4}}}, "r²SCAN+rVV10": {"outcomes": {"50 to 75 °C": "no growth of Mo3Si, with solid SiC favoured", "100 to 175 °C": "no growth of Mo3Si, with solid C favoured", "200 to 650 °C": "no growth of Mo3Si, with solid SiC favoured"}, "°C": [100, 150, 200, 250, 300, 350, 400], "Mo in a cycle": [0, 0, 0, 0, 0, 0, 0], "Si in a cycle": [0, 0.016, 0, 0, 0, 0, 0], "Mo from the precursor alone": [0, 0, 0, 0, 0, 0, 0], "at_400_°C_where_the_cycles_give_no_growth": {"left_on_each_nm2": {"Si*": 18, "C2*": 7.4}}}, "optB88-vdW": {"outcomes": {"50 °C": "no growth of Mo3Si, with solid SiC favoured", "75 to 175 °C": "no growth of Mo3Si, with solid C favoured", "200 to 650 °C": "no growth of Mo3Si, with solid SiC favoured"}, "°C": [100, 150, 200, 250, 300, 350, 400], "Mo in a cycle": [0, 0, 0, 0, 0, 0, 0], "Si in a cycle": [0, 0, 0, 0, 0, 0, 0], "Mo from the precursor alone": [0, 0, 0, 0, 0, 0, 0], "at_400_°C_where_the_cycles_give_no_growth": {"left_on_each_nm2": {"Si*": 18, "C2*": 7.4}}}, "RPBE": {"outcomes": {"50 to 150 °C": "no growth of Mo3Si, with solid C favoured", "175 to 400 °C": "no growth of Mo3Si, with solid SiC favoured", "425 to 650 °C": "no growth of Mo3Si"}, "°C": [100, 150, 200, 250, 300, 350, 400], "Mo in a cycle": [0, 0, 0, 0, 0, 0, 0], "Si in a cycle": [0.049, 0, 0, 0, 0, 0, 0], "Mo from the precursor alone": [0, 0, 0, 0, 0, 0, 0], "at_400_°C_where_the_cycles_give_no_growth": {"left_on_each_nm2": {"Si*": 18, "C2*": 0.57}}}, "rev-vdW-DF2, if every adsorbate crowds every other": {"50 to 200 °C": "no growth of Mo3Si, with solid C favoured", "225 °C": "no growth of Mo3Si, with solid SiC favoured", "250 to 650 °C": "no growth of Mo3Si"}}, "one_simulated_cycle": {"about": "Cycle 100 of rev-vdW-DF2's simulation at 400 °C, on each nm². Only the largest amounts are given.", "doses": [{"dose": "Mo(PF3)6", "gases_given_off_less_taken_up": {}, "left_after_its_purge": {"Si*": 18, "C2*": 7.4}, "change_in_solids": {}}, {"dose": "SiH3CH3", "gases_given_off_less_taken_up": {}, "left_after_its_purge": {"Si*": 18, "C2*": 7.4}, "change_in_solids": {}}]}, "simulated_window_up_to_400_°C": {"rev-vdW-DF2": "none", "r²SCAN+rVV10": "none", "optB88-vdW": "none", "RPBE": "none", "agreement": "No functional has one.", "rev-vdW-DF2, if every adsorbate crowds every other": "none"}}